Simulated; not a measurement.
{"formula": "Hf2ON2", "space_group": "P1", "property": "effective masses", "method": {"name": "r²SCAN without spin–orbit coupling or phonons, as the bare bands' conductivity masses, averaged over each edge's carriers at 300 K", "program": "The DFT code and BoltzTraP2 26.3.1", "known_error": "In our tests against HSE06 with spin–orbit coupling, r²SCAN's mean masses were 8% off for the electrons of 12 semiconductors and 13% off for the holes of nine, which were mostly too light."}, "notes": ["A carrier's mass is the harmonic mean over directions.", "The distance to the next band is the least at one k-point, among the states within 0.1 eV of the edge.", "Coordinates of k are in the reciprocal axes of the conventional cell.", "The remaining notes are on the crystal's structure and ground state.", "The gap in r²SCAN is typically 20 to 30% too narrow, by our tests."], "caution": "The crystal's structure or ground state is in some doubt; see the notes after the results.", "values": {"electron_mass_mₑ": 0.73, "electron_masses_by_direction_mₑ": {"at 12° from [10−1]": 0.67, "at 13° from the normal to the ac plane": 0.72, "at 5° from [101]": 0.8}, "electron_density_of_states_mass_mₑ": 0.72, "effective_density_of_conduction_states_at_300_K_per_cm3": 1.5e+19, "conduction_bottom_at": "Γ", "distance_to_the_next_conduction_band_eV": 0.59, "hole_mass_mₑ": 2.3, "hole_masses_by_direction_mₑ": {"at 15° from the normal to the ab plane": 1.6, "at 14° from [1−10]": 2.1, "at 4° from [110]": 5.8}, "hole_density_of_states_mass_mₑ": 4.3, "effective_density_of_valence_states_at_300_K_per_cm3": 2.2e+20, "valence_top_at": "near k = (0.5, 0.39, −0.46)", "distance_to_the_next_valence_band_eV": 0.05}, "structure": {"cell": {"a": 8.648, "b": 8.719, "c": 8.723, "alpha": 109.67, "beta": 109.34, "gamma": 109.16}, "sites": [["Hf", "1a", 0, 0, 0], ["Hf", "1a", 0.0036, 0.4926, 0.4934], ["Hf", "1a", 0.0453, 0.8107, 0.2752], ["Hf", "1a", 0.2196, 0.5304, 0.2358], ["Hf", "1a", 0.2508, 0.2789, 0.5267], ["Hf", "1a", 0.2638, 0.782, 0.0274], ["Hf", "1a", 0.287, 0.0276, 0.8187], ["Hf", "1a", 0.473, 0.7425, 0.7872], ["Hf", "1a", 0.501, 0.5612, 0.0621], ["Hf", "1a", 0.5054, 0.0686, 0.5602], ["Hf", "1a", 0.5264, 0.3037, 0.2648], ["Hf", "1a", 0.7066, 0.5175, 0.7383], ["Hf", "1a", 0.7421, 0.7697, 0.5284], ["Hf", "1a", 0.7608, 0.2899, 0.0383], ["Hf", "1a", 0.795, 0.039, 0.3136], ["Hf", "1a", 0.9746, 0.2557, 0.7873], ["O", "1a", 0.0252, 0.0145, 0.7417], ["O", "1a", 0.2437, 0.0422, 0.5649], ["O", "1a", 0.2606, 0.5099, 0.4887], ["O", "1a", 0.5204, 0.0035, 0.7819], ["O", "1a", 0.708, 0.0009, 0.518], ["O", "1a", 0.7923, 0.7717, 0.2991], ["O", "1a", 0.8021, 0.5565, 0.5411], ["O", "1a", 0.9759, 0.7258, 0.9943], ["N", "1a", 0.0134, 0.0451, 0.2553], ["N", "1a", 0.0265, 0.2902, 0.5736], ["N", "1a", 0.2083, 0.7437, 0.7521], ["N", "1a", 0.2214, 0.5085, 0.9835], ["N", "1a", 0.2778, 0.0482, 0.0671], ["N", "1a", 0.3012, 0.8195, 0.3025], ["N", "1a", 0.4808, 0.2655, 0.4814], ["N", "1a", 0.4849, 0.5454, 0.3077], ["N", "1a", 0.4886, 0.5043, 0.7964], ["N", "1a", 0.5097, 0.3086, 0.009], ["N", "1a", 0.5306, 0.8259, 0.0635], ["N", "1a", 0.7212, 0.7935, 0.7653], ["N", "1a", 0.7399, 0.2341, 0.2552], ["N", "1a", 0.7669, 0.3239, 0.7995], ["N", "1a", 0.979, 0.5544, 0.2681], ["N", "1a", 0.9951, 0.2444, 0.0391]], "relaxed_in": "r²SCAN", "starting_structure": "a calculated one from the Materials Project"}, "ground_state": {"method": "r²SCAN", "program": "dft", "energy_above_hull_meV_per_atom": 6, "magnetic_order": "none"}, "notes_on_the_results": {"notes": ["The remaining notes are on the crystal's structure and ground state.", "The crystal lies 6 meV per atom above another structure of this formula, one from the Materials Project in space group P1 too but with its atoms arranged differently."]}, "run_times": {"this_property": ["r²SCAN single point with band energies, 6 runs (40 atoms, 3×3×3 k-mesh): from 31 s (bands at 1 k-point) to 8.8 min (bands at 320 k-points) on 16 vCPUs (Intel Xeon), summing to 25 min.", "BoltzTraP2, band interpolation and Boltzmann transport (40 atoms, 6 bands, 580 irreducible k-points): 10 s on 4 vCPUs (Intel Xeon).", "Together these used 6.7 vCPU-hours."]}}